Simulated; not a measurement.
{"material": "amorphous Zn₀.₈Ta₀.₂O₁.₃ on Si", "family": "amorphous insulators on silicon, germanium and other cubic channels", "design": {"channel": "Si", "host": "Zn", "guest": "Ta", "share": 0.2, "nitrogen": 0}, "what": "one periodic stack of amorphous Zn₀.₈Ta₀.₂O₁.₃ and Si(001), with two interfaces", "formula": "Ta12Zn48O94Si88", "method": "A stack is periodic, with two abrupt interfaces on Si(001), and has no native oxide, interlayer, hydrogen or fixed charge. The insulator has just enough extra anions to take the electrons of the faces' cut bonds. The insulator was melted and quenched between the faces by the learned potential PET-MAD, with every mass set to 25 u, under restraints that keep the channel whole, its back bonds free of anions, the anions apart and the film unpolarised. Then r²SCAN relaxed it for up to about eight steps at one k-point, with the channel's inner planes held, and lined up the two sides by the potentials at their atoms. The insulator's edges are medians over 6 cells of the glass alone, which PET-MAD quenched and r²SCAN relaxed. They are from PBE0 with 1/ε∞ of exact exchange, in one snapshot of PET-MAD's zero-point and 300 K vibrations. The channel's edges are HSE06's at r²SCAN's lattice, with the valence edge raised as spin–orbit coupling raises r²SCAN's. The code is our DFT code, but for the channel's lattice and spin–orbit shift and the glass's ε∞, which are VASP's.", "check_against_measurements": {"summary": "This method failed its check, against internal photoemission from one group on 12 channels and photoemission from seven groups on silicon. Between channels, a change in the insulator's conduction edge over the channel's valence edge was 0.68 eV off (root mean square), where 0.5 was allowed and predicting no change gives 0.70. A change of insulator was 0.69 eV off for electrons, against 0.64, and 0.87 for holes, against 0.92. Without silica, both were about twice as far off as predicting no change. Against internal photoemission, the conduction edges of insulators other than silica lay 0.5 eV too low on silicon, on average, and 0.5 eV too high on germanium. Barriers for holes were 0.7 eV too high on average, and Al₂O₃'s and HfO₂'s on silicon 0.9 to 2.3 eV too high. Nine of the alloy channels weren't compared, SiGe among them. The channel's gap, which the barrier for electrons subtracts, is unchecked, as are the density, the permittivity and the bonds.", "properties": {}}, "caveats": ["The potential feels no long-range field, and it sets where the ions near the interface end up, and so the interface's dipole. Melting eight pairs again in r²SCAN moved their mean barriers by up to 0.7 eV, and the standard errors leave that out.", "A stack has a gap if r²SCAN gives it over 0.3 eV at its one k-point. The others are averaged in, and the mean is unsound if they are the majority.", "By our own rule, a cell is partly crystallised if its cations' strongest Bragg peak is over half a perfect crystal's. Glassy ones have 0.15 to 0.4 of it, and some lie between.", "The hybrid's gaps of these glasses can miss those of real films by about 2 eV either way. Silica's is 9.9 eV against a measured 8.9 (Afanas'ev and Stesmans, 2000)."], "this_stack": {"electron_barrier_ev": -0.14, "hole_barrier_ev": 3.289, "r2scan_gap_at_one_k_point_ev": 0.621}, "mean_of_all_stacks": {"electron_barrier_ev": 0.044, "hole_barrier_ev": 3.104, "percent_with_a_gap": 80.0}, "partly_crystallised": false, "strongest_bragg_peak_of_the_cations": 0.393, "mean_atom_of_the_channel_faces": {"bonds_to_insulator_anions": 2.062, "bonds_to_insulator_cations": 0.062, "bonds_along_the_face": 0.0, "share_with_under_four_bonds": 0.0}, "largest_force_left_ev_angstrom": 0.097, "quench_ps": 15.6, "structure_from_learned_potential": {"lattice_angstrom": [[10.88, 0.0, 0.0], [0.0, 10.88, 0.0], [0.0, 0.0, 32.101]], "sites_fractional": [["Si", 0.9747, 0.9962, 0.4262], ["Si", 0.2814, 0.2791, 0.4227], ["Si", 0.0254, 0.526, 0.4241], ["Si", 0.2292, 0.7406, 0.4285], ["Si", 0.5144, 0.0268, 0.4197], ["Si", 0.7275, 0.2232, 0.4232], ["Si", 0.4931, 0.4917, 0.4258], ["Si", 0.7824, 0.7747, 0.423], ["Si", 0.1297, 0.3806, 0.3827], ["Si", 0.3789, 0.1364, 0.3782], ["Si", 0.1262, 0.8866, 0.3858], ["Si", 0.377, 0.6335, 0.3855], ["Si", 0.6281, 0.3778, 0.3826], ["Si", 0.8719, 0.1263, 0.38], ["Si", 0.6271, 0.8756, 0.383], ["Si", 0.8844, 0.6304, 0.3806], ["Si", 0.0025, 0.2536, 0.3403], ["Si", 0.2511, 0.003, 0.3401], ["Si", 0.0071, 0.7583, 0.3394], ["Si", 0.2549, 0.5052, 0.3402], ["Si", 0.506, 0.2574, 0.3374], ["Si", 0.749, 0.9993, 0.3385], ["Si", 0.5012, 0.7517, 0.3406], ["Si", 0.7543, 0.5032, 0.3402], ["Si", 0.125, 0.125, 0.2965], ["Si", 0.375, 0.375, 0.2965], ["Si", 0.125, 0.625, 0.2965], ["Si", 0.375, 0.875, 0.2965], ["Si", 0.625, 0.125, 0.2965], ["Si", 0.875, 0.375, 0.2965], ["Si", 0.625, 0.625, 0.2965], ["Si", 0.875, 0.875, 0.2965], ["Si", 0.0, 0.0, 0.2542], ["Si", 0.25, 0.25, 0.2542], ["Si", 0.0, 0.5, 0.2542], ["Si", 0.25, 0.75, 0.2542], ["Si", 0.5, 0.0, 0.2542], ["Si", 0.75, 0.25, 0.2542], ["Si", 0.5, 0.5, 0.2542], ["Si", 0.75, 0.75, 0.2542], ["Si", 0.125, 0.375, 0.2118], ["Si", 0.375, 0.125, 0.2118], ["Si", 0.125, 0.875, 0.2118], ["Si", 0.375, 0.625, 0.2118], ["Si", 0.625, 0.375, 0.2118], ["Si", 0.875, 0.125, 0.2118], ["Si", 0.625, 0.875, 0.2118], ["Si", 0.875, 0.625, 0.2118], ["Si", 0.0, 0.25, 0.1695], ["Si", 0.25, 0.0, 0.1695], ["Si", 0.0, 0.75, 0.1695], ["Si", 0.25, 0.5, 0.1695], ["Si", 0.5, 0.25, 0.1695], ["Si", 0.75, 0.0, 0.1695], ["Si", 0.5, 0.75, 0.1695], ["Si", 0.75, 0.5, 0.1695], ["Si", 0.125, 0.125, 0.1271], ["Si", 0.375, 0.375, 0.1271], ["Si", 0.125, 0.625, 0.1271], ["Si", 0.375, 0.875, 0.1271], ["Si", 0.625, 0.125, 0.1271], ["Si", 0.875, 0.375, 0.1271], ["Si", 0.625, 0.625, 0.1271], ["Si", 0.875, 0.875, 0.1271], ["Si", 0.9965, 0.9987, 0.0838], ["Si", 0.2533, 0.2488, 0.0854], ["Si", 0.9975, 0.5003, 0.0855], ["Si", 0.2503, 0.7507, 0.0829], ["Si", 0.5006, 0.997, 0.0838], ["Si", 0.753, 0.2481, 0.0836], ["Si", 0.4991, 0.4979, 0.0838], ["Si", 0.7498, 0.7522, 0.0838], ["Si", 0.1259, 0.375, 0.0455], ["Si", 0.3739, 0.1236, 0.0418], ["Si", 0.1169, 0.8726, 0.0402], ["Si", 0.3764, 0.6231, 0.0399], ["Si", 0.6233, 0.3696, 0.0415], ["Si", 0.8705, 0.1165, 0.039], ["Si", 0.631, 0.8794, 0.0406], ["Si", 0.8736, 0.622, 0.0419], ["Si", 0.0256, 0.2302, 0.0039], ["Si", 0.2264, 0.0186, 0.0009], ["Si", 0.0152, 0.7207, 0.9977], ["Si", 0.226, 0.5134, 0.0004], ["Si", 0.5147, 0.2288, 0.9982], ["Si", 0.7298, 0.0305, 0.9854], ["Si", 0.5257, 0.7301, 0.9992], ["Si", 0.7282, 0.5165, 0.0008], ["Zn", 0.0598, 0.6902, 0.7891], ["Zn", 0.5174, 0.8248, 0.6879], ["Ta", 0.2794, 0.1544, 0.7656], ["O", 0.7963, 0.7393, 0.6771], ["Zn", 0.0152, 0.2714, 0.5919], ["Zn", 0.9661, 0.4919, 0.641], ["O", 0.2788, 0.9922, 0.7535], ["O", 0.0635, 0.8679, 0.6117], ["O", 0.6211, 0.1215, 0.4375], ["O", 0.002, 0.3888, 0.693], ["O", 0.5711, 0.7552, 0.6305], ["Zn", 0.5553, 0.265, 0.9028], ["Zn", 0.5949, 0.1534, 0.5331], ["O", 0.4251, 0.6173, 0.8724], ["Ta", 0.2915, 0.2839, 0.8473], ["Zn", 0.0868, 0.0086, 0.6482], ["O", 0.7668, 0.5265, 0.5252], ["O", 0.8464, 0.6412, 0.6061], ["O", 0.1923, 0.4181, 0.867], ["O", 0.7416, 0.0095, 0.7277], ["Zn", 0.0111, 0.7704, 0.682], ["O", 0.7251, 0.3275, 0.8949], ["O", 0.5379, 0.4294, 0.6995], ["Ta", 0.4844, 0.9936, 0.8443], ["O", 0.7094, 0.6562, 0.9064], ["Ta", 0.9646, 0.9094, 0.8393], ["O", 0.3114, 0.5021, 0.5259], ["O", 0.88, 0.8825, 0.4355], ["O", 0.6489, 0.2763, 0.7623], ["O", 0.876, 0.3802, 0.6066], ["O", 0.6289, 0.6238, 0.9887], ["O", 0.4285, 0.982, 0.4584], ["Zn", 0.2804, 0.5315, 0.7799], ["Zn", 0.1385, 0.1243, 0.5024], ["O", 0.1894, 0.7771, 0.6968], ["Ta", 0.7911, 0.6837, 0.7313], ["Zn", 0.2999, 0.5309, 0.9042], ["Zn", 0.2264, 0.0192, 0.8991], ["O", 0.8132, 0.8152, 0.7737], ["Zn", 0.2116, 0.8374, 0.7524], ["O", 0.321, 0.3357, 0.7891], ["O", 0.9673, 0.6611, 0.7354], ["O", 0.1555, 0.1912, 0.8121], ["Zn", 0.7456, 0.4955, 0.5858], ["O", 0.5781, 0.0923, 0.8804], ["Zn", 0.9191, 0.2254, 0.6864], ["Zn", 0.6432, 0.8315, 0.7927], ["Zn", 0.1741, 0.2952, 0.9378], ["O", 0.483, 0.0232, 0.5426], ["Zn", 0.9435, 0.5487, 0.5151], ["O", 0.9491, 0.1503, 0.7396], ["O", 0.9385, 0.5161, 0.8839], ["O", 0.1065, 0.514, 0.7857], ["Zn", 0.7314, 0.0267, 0.9007], ["Zn", 0.3519, 0.3369, 0.5034], ["O", 0.5714, 0.8348, 0.8493], ["O", 0.9182, 0.3645, 0.8008], ["Zn", 0.7002, 0.0396, 0.6685], ["O", 0.6031, 0.1098, 0.9899], ["Zn", 0.3002, 0.7432, 0.8495], ["Zn", 0.0204, 0.7066, 0.5928], ["Ta", 0.9038, 0.9845, 0.7471], ["Ta", 0.2516, 0.6292, 0.6712], ["O", 0.4674, 0.7614, 0.9527], ["Zn", 0.2162, 0.8954, 0.5858], ["O", 0.5512, 0.5835, 0.5575], ["Zn", 0.5181, 0.5877, 0.7263], ["Zn", 0.5098, 0.5067, 0.8354], ["O", 0.0399, 0.8903, 0.7798], ["O", 0.4465, 0.3515, 0.8633], ["O", 0.0717, 0.624, 0.5444], ["O", 0.1292, 0.63, 0.4385], ["Ta", 0.6377, 0.6729, 0.5131], ["O", 0.512, 0.7838, 0.5013], ["O", 0.4052, 0.685, 0.6927], ["O", 0.058, 0.1855, 0.6476], ["Zn", 0.5463, 0.7284, 0.8976], ["O", 0.1305, 0.6261, 0.9882], ["Ta", 0.77, 0.4997, 0.892], ["O", 0.268, 0.7873, 0.4755], ["Zn", 0.2385, 0.4521, 0.5761], ["O", 0.5287, 0.9981, 0.683], ["O", 0.1805, 0.2195, 0.7219], ["Zn", 0.6804, 0.3989, 0.492], ["Zn", 0.0362, 0.6734, 0.8995], ["Zn", 0.0381, 0.449, 0.8369], ["O", 0.2374, 0.4755, 0.6984], ["O", 0.0784, 0.9769, 0.8726], ["O", 0.2487, 0.2273, 0.469], ["O", 0.2524, 0.1922, 0.898], ["O", 0.3335, 0.7913, 0.5572], ["O", 0.9631, 0.4692, 0.4643], ["Zn", 0.8825, 0.1905, 0.5107], ["O", 0.3479, 0.9101, 0.8709], ["Zn", 0.4803, 0.3499, 0.755], ["Ta", 0.7347, 0.781, 0.6143], ["O", 0.315, 0.5933, 0.6177], ["Zn", 0.4838, 0.3662, 0.6479], ["Zn", 0.7443, 0.3824, 0.7961], ["O", 0.692, 0.5026, 0.8381], ["Zn", 0.2988, 0.7934, 0.9401], ["O", 0.3445, 0.2935, 0.5662], ["O", 0.0028, 0.3004, 0.9586], ["O", 0.0731, 0.6304, 0.6487], ["Zn", 0.7437, 0.2509, 0.6068], ["Zn", 0.4444, 0.6888, 0.5909], ["O", 0.9629, 0.7471, 0.9502], ["Ta", 0.3886, 0.9123, 0.5114], ["O", 0.6141, 0.7356, 0.738], ["O", 0.2492, 0.7145, 0.794], ["O", 0.998, 0.7355, 0.8442], ["O", 0.2739, 0.028, 0.6265], ["O", 0.6084, 0.3805, 0.6067], ["O", 0.7544, 0.1761, 0.5535], ["O", 0.4287, 0.1814, 0.7338], ["O", 0.784, 0.2738, 0.4669], ["O", 0.888, 0.0469, 0.8084], ["O", 0.5672, 0.5372, 0.4677], ["Zn", 0.3206, 0.129, 0.5791], ["Zn", 0.5913, 0.1009, 0.7461], ["O", 0.2427, 0.0076, 0.5326], ["O", 0.2104, 0.6925, 0.9025], ["Zn", 0.8069, 0.7945, 0.927], ["O", 0.8034, 0.1144, 0.948], ["O", 0.3849, 0.3869, 0.4374], ["O", 0.458, 0.5248, 0.7784], ["O", 0.7489, 0.2191, 0.668], ["O", 0.8268, 0.8992, 0.876], ["O", 0.1348, 0.3956, 0.6189], ["O", 0.7094, 0.7778, 0.5549], ["O", 0.3382, 0.2685, 0.6564], ["O", 0.7692, 0.5089, 0.737], ["O", 0.3769, 0.1251, 0.8235], ["O", 0.7709, 0.9418, 0.6255], ["O", 0.0346, 0.2222, 0.5377], ["O", 0.7435, 0.7167, 0.4674], ["O", 0.5381, 0.3089, 0.5117], ["O", 0.7822, 0.4636, 0.9561], ["Zn", 0.6979, 0.3522, 0.7075], ["Ta", 0.1759, 0.319, 0.6727], ["Zn", 0.8314, 0.2846, 0.9431], ["O", 0.7055, 0.9131, 0.9536], ["Zn", 0.9801, 0.4611, 0.7469], ["Zn", 0.9841, 0.2017, 0.7977], ["O", 0.9825, 0.9417, 0.6959], ["O", 0.5511, 0.9856, 0.7898], ["O", 0.4772, 0.2877, 0.9545], ["O", 0.2615, 0.9571, 0.9559], ["Zn", 0.3851, 0.0902, 0.6706], ["O", 0.0003, 0.0691, 0.469], ["Zn", 0.2329, 0.6575, 0.5187], ["O", 0.2569, 0.4463, 0.9556], ["O", 0.1377, 0.1368, 0.987], ["Zn", 0.4923, 0.4114, 0.5601]]}, "structure_after_r2scan": {"lattice_angstrom": [[10.88, 0.0, 0.0], [0.0, 10.88, 0.0], [0.0, 0.0, 32.101]], "sites_fractional": [["Si", 0.9704, 0.9921, 0.4253], ["Si", 0.2797, 0.2768, 0.4222], ["Si", 0.0234, 0.5238, 0.4233], ["Si", 0.2262, 0.7373, 0.4271], ["Si", 0.514, 0.0234, 0.4194], ["Si", 0.7252, 0.2191, 0.4226], ["Si", 0.4897, 0.4891, 0.4244], ["Si", 0.7794, 0.7724, 0.4227], ["Si", 0.1277, 0.3779, 0.3828], ["Si", 0.3777, 0.1336, 0.3786], ["Si", 0.1239, 0.8845, 0.3856], ["Si", 0.375, 0.6322, 0.3848], ["Si", 0.627, 0.3758, 0.3826], ["Si", 0.8699, 0.1242, 0.3796], ["Si", 0.6254, 0.8729, 0.3829], ["Si", 0.8821, 0.6292, 0.3808], ["Si", 0.0012, 0.2519, 0.3399], ["Si", 0.2498, 0.0013, 0.3399], ["Si", 0.0049, 0.7565, 0.3392], ["Si", 0.2531, 0.5028, 0.3399], ["Si", 0.5045, 0.2553, 0.3375], ["Si", 0.7472, 0.9973, 0.3381], ["Si", 0.5, 0.7504, 0.3399], ["Si", 0.7532, 0.5018, 0.3399], ["Si", 0.125, 0.125, 0.2965], ["Si", 0.375, 0.375, 0.2965], ["Si", 0.125, 0.625, 0.2965], ["Si", 0.375, 0.875, 0.2965], ["Si", 0.625, 0.125, 0.2965], ["Si", 0.875, 0.375, 0.2965], ["Si", 0.625, 0.625, 0.2965], ["Si", 0.875, 0.875, 0.2965], ["Si", 0.0, 0.0, 0.2542], ["Si", 0.25, 0.25, 0.2542], ["Si", 0.0, 0.5, 0.2542], ["Si", 0.25, 0.75, 0.2542], ["Si", 0.5, 0.0, 0.2542], ["Si", 0.75, 0.25, 0.2542], ["Si", 0.5, 0.5, 0.2542], ["Si", 0.75, 0.75, 0.2542], ["Si", 0.125, 0.375, 0.2118], ["Si", 0.375, 0.125, 0.2118], ["Si", 0.125, 0.875, 0.2118], ["Si", 0.375, 0.625, 0.2118], ["Si", 0.625, 0.375, 0.2118], ["Si", 0.875, 0.125, 0.2118], ["Si", 0.625, 0.875, 0.2118], ["Si", 0.875, 0.625, 0.2118], ["Si", 0.0, 0.25, 0.1695], ["Si", 0.25, 0.0, 0.1695], ["Si", 0.0, 0.75, 0.1695], ["Si", 0.25, 0.5, 0.1695], ["Si", 0.5, 0.25, 0.1695], ["Si", 0.75, 0.0, 0.1695], ["Si", 0.5, 0.75, 0.1695], ["Si", 0.75, 0.5, 0.1695], ["Si", 0.125, 0.125, 0.1271], ["Si", 0.375, 0.375, 0.1271], ["Si", 0.125, 0.625, 0.1271], ["Si", 0.375, 0.875, 0.1271], ["Si", 0.625, 0.125, 0.1271], ["Si", 0.875, 0.375, 0.1271], ["Si", 0.625, 0.625, 0.1271], ["Si", 0.875, 0.875, 0.1271], ["Si", 0.996, 0.9994, 0.084], ["Si", 0.2539, 0.2475, 0.0857], ["Si", 0.9981, 0.4998, 0.0858], ["Si", 0.2503, 0.7495, 0.0832], ["Si", 0.5018, 0.9957, 0.0839], ["Si", 0.7532, 0.2477, 0.0836], ["Si", 0.4999, 0.497, 0.084], ["Si", 0.7488, 0.7521, 0.0839], ["Si", 0.1259, 0.3738, 0.0462], ["Si", 0.3742, 0.1213, 0.0421], ["Si", 0.1157, 0.8708, 0.0408], ["Si", 0.3757, 0.621, 0.0403], ["Si", 0.622, 0.3675, 0.0414], ["Si", 0.8696, 0.1165, 0.0389], ["Si", 0.6303, 0.8786, 0.0396], ["Si", 0.8726, 0.6202, 0.0425], ["Si", 0.0247, 0.23, 0.005], ["Si", 0.2259, 0.0165, 0.0022], ["Si", 0.0152, 0.7177, 0.9987], ["Si", 0.2256, 0.5111, 0.0017], ["Si", 0.5126, 0.2262, 0.9982], ["Si", 0.727, 0.0236, 0.9881], ["Si", 0.5251, 0.7266, 0.0], ["Si", 0.7275, 0.5143, 0.0016], ["Zn", 0.0565, 0.6854, 0.7893], ["Zn", 0.5098, 0.8135, 0.6866], ["Ta", 0.2753, 0.1468, 0.7656], ["O", 0.7869, 0.7243, 0.6772], ["Zn", 0.0123, 0.2643, 0.5908], ["Zn", 0.9619, 0.4844, 0.64], ["O", 0.2667, 0.9875, 0.7497], ["O", 0.058, 0.8644, 0.6107], ["O", 0.6196, 0.1176, 0.4384], ["O", 0.9942, 0.3805, 0.6923], ["O", 0.5644, 0.7419, 0.6296], ["Zn", 0.5558, 0.2575, 0.904], ["Zn", 0.5915, 0.1447, 0.529], ["O", 0.4255, 0.6084, 0.8732], ["Ta", 0.2911, 0.2781, 0.8477], ["Zn", 0.0808, 0.9994, 0.6481], ["O", 0.7609, 0.5181, 0.5248], ["O", 0.8413, 0.6288, 0.607], ["O", 0.1982, 0.4185, 0.8645], ["O", 0.736, 0.9991, 0.7282], ["Zn", 0.0068, 0.7577, 0.6841], ["O", 0.7249, 0.3212, 0.8959], ["O", 0.5298, 0.4187, 0.6996], ["Ta", 0.4821, 0.9867, 0.8449], ["O", 0.71, 0.6491, 0.9057], ["Ta", 0.9612, 0.9003, 0.8412], ["O", 0.2935, 0.4983, 0.5245], ["O", 0.8761, 0.8793, 0.4366], ["O", 0.6463, 0.2683, 0.7623], ["O", 0.8716, 0.3687, 0.6067], ["O", 0.6296, 0.6221, 0.9883], ["O", 0.4298, 0.9761, 0.4585], ["Zn", 0.2807, 0.525, 0.7834], ["Zn", 0.1363, 0.1199, 0.5003], ["O", 0.1841, 0.7644, 0.6984], ["Ta", 0.7824, 0.6706, 0.7315], ["Zn", 0.2989, 0.5266, 0.9056], ["Zn", 0.223, 0.0144, 0.9004], ["O", 0.806, 0.8032, 0.7733], ["Zn", 0.214, 0.8276, 0.7533], ["O", 0.3178, 0.3288, 0.7885], ["O", 0.9592, 0.6483, 0.7357], ["O", 0.1535, 0.1845, 0.8121], ["Zn", 0.7441, 0.4841, 0.585], ["O", 0.5768, 0.0852, 0.8804], ["Zn", 0.9129, 0.2157, 0.6864], ["Zn", 0.6361, 0.8216, 0.7922], ["Zn", 0.1801, 0.2862, 0.9418], ["O", 0.4753, 0.0201, 0.5429], ["Zn", 0.9352, 0.5516, 0.5126], ["O", 0.9436, 0.1384, 0.7393], ["O", 0.9418, 0.5069, 0.8846], ["O", 0.106, 0.5113, 0.7862], ["Zn", 0.7294, 0.0203, 0.903], ["Zn", 0.3481, 0.34, 0.5026], ["O", 0.5655, 0.8263, 0.8493], ["O", 0.9202, 0.3566, 0.7995], ["Zn", 0.6935, 0.0275, 0.6691], ["O", 0.6027, 0.1102, 0.9885], ["Zn", 0.3018, 0.7375, 0.8512], ["Zn", 0.0118, 0.7043, 0.5924], ["Ta", 0.899, 0.9727, 0.7475], ["Ta", 0.2452, 0.6191, 0.6704], ["O", 0.4664, 0.7571, 0.9531], ["Zn", 0.209, 0.8919, 0.5838], ["O", 0.543, 0.5715, 0.5562], ["Zn", 0.5101, 0.5777, 0.7263], ["Zn", 0.5137, 0.4996, 0.8365], ["O", 0.0341, 0.8762, 0.78], ["O", 0.4481, 0.3404, 0.8625], ["O", 0.0581, 0.6333, 0.5418], ["O", 0.1269, 0.6275, 0.4395], ["Ta", 0.6326, 0.6626, 0.512], ["O", 0.5087, 0.7783, 0.5033], ["O", 0.3984, 0.6753, 0.6926], ["O", 0.0534, 0.1761, 0.6482], ["Zn", 0.5464, 0.7216, 0.8989], ["O", 0.1312, 0.6243, 0.9881], ["Ta", 0.7727, 0.4923, 0.893], ["O", 0.2658, 0.7856, 0.4743], ["Zn", 0.2383, 0.444, 0.5764], ["O", 0.5217, 0.9861, 0.6819], ["O", 0.1754, 0.2175, 0.7228], ["Zn", 0.6776, 0.3929, 0.4897], ["Zn", 0.0373, 0.6655, 0.9012], ["Zn", 0.0364, 0.4426, 0.837], ["O", 0.2295, 0.4665, 0.6972], ["O", 0.0758, 0.9697, 0.8736], ["O", 0.2476, 0.2254, 0.4689], ["O", 0.2473, 0.1886, 0.8978], ["O", 0.3267, 0.7859, 0.5566], ["O", 0.9589, 0.4665, 0.4635], ["Zn", 0.8801, 0.1777, 0.5093], ["O", 0.3451, 0.9067, 0.8716], ["Zn", 0.4766, 0.3414, 0.756], ["Ta", 0.7278, 0.7691, 0.6143], ["O", 0.3121, 0.5833, 0.6176], ["Zn", 0.4772, 0.357, 0.6476], ["Zn", 0.7454, 0.3797, 0.7943], ["O", 0.6942, 0.4932, 0.8385], ["Zn", 0.2964, 0.7886, 0.943], ["O", 0.3461, 0.2895, 0.5667], ["O", 0.0026, 0.2975, 0.9592], ["O", 0.0689, 0.6242, 0.6476], ["Zn", 0.7405, 0.2383, 0.6057], ["Zn", 0.437, 0.6793, 0.5881], ["O", 0.9623, 0.7423, 0.9508], ["Ta", 0.384, 0.9058, 0.5106], ["O", 0.6065, 0.7252, 0.7376], ["O", 0.2507, 0.7088, 0.7955], ["O", 0.9969, 0.727, 0.8454], ["O", 0.2691, 0.0228, 0.6251], ["O", 0.6069, 0.3702, 0.608], ["O", 0.7488, 0.1659, 0.5521], ["O", 0.4263, 0.1717, 0.7347], ["O", 0.7827, 0.2678, 0.4667], ["O", 0.8876, 0.0361, 0.8082], ["O", 0.5611, 0.5336, 0.4673], ["Zn", 0.3236, 0.12, 0.5762], ["Zn", 0.5901, 0.0946, 0.7481], ["O", 0.2381, 0.0025, 0.5318], ["O", 0.2114, 0.6892, 0.9037], ["Zn", 0.8035, 0.7875, 0.9301], ["O", 0.804, 0.1072, 0.9491], ["O", 0.3814, 0.386, 0.4373], ["O", 0.4577, 0.5164, 0.7796], ["O", 0.743, 0.2076, 0.6676], ["O", 0.8237, 0.8913, 0.877], ["O", 0.1299, 0.3868, 0.6183], ["O", 0.7059, 0.7642, 0.5552], ["O", 0.3325, 0.2586, 0.6569], ["O", 0.7572, 0.4973, 0.7382], ["O", 0.3741, 0.1167, 0.8226], ["O", 0.7649, 0.9291, 0.6262], ["O", 0.0306, 0.2081, 0.5379], ["O", 0.7381, 0.7126, 0.4672], ["O", 0.5346, 0.3031, 0.5099], ["O", 0.7809, 0.4592, 0.9568], ["Zn", 0.6895, 0.3403, 0.7066], ["Ta", 0.17, 0.3078, 0.672], ["Zn", 0.8301, 0.277, 0.9448], ["O", 0.7017, 0.9087, 0.9537], ["Zn", 0.9876, 0.4519, 0.7464], ["Zn", 0.9818, 0.1917, 0.7971], ["O", 0.9768, 0.9296, 0.6961], ["O", 0.5457, 0.9755, 0.7896], ["O", 0.4706, 0.2832, 0.9543], ["O", 0.2603, 0.9543, 0.9569], ["Zn", 0.3787, 0.0778, 0.6699], ["O", 0.9952, 0.065, 0.4685], ["Zn", 0.2181, 0.6534, 0.5153], ["O", 0.2559, 0.4431, 0.9565], ["O", 0.1382, 0.136, 0.9878], ["Zn", 0.4975, 0.3966, 0.5603]]}, "definitions": "The barrier for holes is the channel's valence edge less the insulator's, and that for electrons is the insulator's conduction edge less the channel's. By our own rule, the glass's valence edge passes over one filled level for every 20 anions, which in oxides usually puts it 0.2 to 0.7 eV under the highest, and with nitrogen can put it further. Its conduction edge passes over up to as many empty levels that are spread over fewer than ten atoms.", "run_times": ["r²SCAN and HSE06 on the channel's crystal in our DFT code (8 atoms): 26 s on 16 vCPUs (Intel Xeon).", "melt, quench and vibrations of the glass with PET-MAD, 6 runs (115 atoms): 2,824 to 3,117 s each on 4 vCPUs (AMD EPYC).", "r²SCAN relaxation of the glass in our DFT code, 6 runs (115 atoms): 147 to 1,244 s each on 16 vCPUs (AMD EPYC, Intel Xeon).", "levels of the glass in our DFT code, once with HSE06 and twice with dielectric-dependent PBE0, 6 runs (115 atoms): 307 to 850 s each on 16 vCPUs (AMD EPYC, Intel Xeon).", "melt and quench of the insulator on the channel with PET-MAD, 10 runs (242 atoms): 612 to 1,762 s each on 16 vCPUs (AMD EPYC, Intel Xeon).", "r²SCAN relaxation of the stack in our DFT code, 10 runs (242 atoms): 184 to 852 s each on 16 vCPUs (AMD EPYC, Intel Xeon)."]}